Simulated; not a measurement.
{"material": "amorphous Fe₃₉B₃₃Co₂₈", "nominal_atomic_percent": {"B": 33.0, "Co": 28.0, "Fe": 39.0}, "how_its_cells_were_made": "The learned potential PET-OMat-S 1.0 cooled 4 melts of about 100 atoms (starting temperature 2600 to 2700 K) at 70 to 76 K/ps, with its pressure corrected to DFT's, to 45% of their starting temperature, and then to 300 K in a few ps. VASP, in r²SCAN at one k-point, with collinear spin from a ferromagnetic start, then relaxed each glass's atoms and volume at 0 K. So fast a quench leaves more disorder than a real glass has, and the composition may really crystallise or unmix.", "cell": "Number 1 of 4. One cell's values scatter about the glass's.", "atoms_in_the_cell": {"B": 32, "Co": 28, "Fe": 38}, "structure": {"method": "A learned potential's quench, relaxed in r²SCAN by VASP.", "cubic_cell_side_angstrom": 9.723, "positions_angstrom": {"B": [[1.52, 6.24, 7.43], [2.12, 3.68, 3.52], [8.97, 4.45, 2.89], [5.7, 0.18, 8.51], [1.43, 6.96, 2.6], [7.09, 9.23, 6.07], [5.35, 2.23, 3.79], [4.01, 9.56, 8.38], [8.5, 7.33, 4.31], [3.65, 5.19, 1.08], [0.1, 1.16, 4.59], [2.84, 0.93, 1.38], [3.88, 9.01, 1.39], [4.08, 7.53, 5.78], [6.94, 7.69, 0.82], [1.71, 6.71, 9.17], [7.11, 3.67, 0.43], [0.32, 0.14, 3.16], [3.91, 0.01, 5.36], [9.21, 1.52, 7.88], [6.37, 5.15, 4.29], [8.41, 6.78, 0.68], [3.38, 4.36, 4.56], [8.11, 3.17, 1.94], [1.89, 3.79, 5.35], [4.61, 6.0, 9.34], [6.57, 2.61, 6.73], [4.13, 2.97, 8.87], [4.43, 7.8, 2.7], [0.98, 0.64, 8.18], [6.58, 0.94, 3.42], [8.45, 3.77, 5.92]], "Co": [[2.96, 7.73, 4.02], [1.77, 1.7, 3.0], [6.92, 7.29, 5.62], [2.6, 0.12, 6.99], [5.31, 8.6, 4.42], [5.93, 1.12, 5.33], [7.33, 0.77, 7.54], [0.52, 3.26, 1.89], [5.46, 4.15, 7.73], [3.06, 7.14, 0.9], [1.02, 1.99, 6.5], [4.74, 6.13, 4.4], [5.12, 4.09, 0.44], [1.89, 0.16, 4.75], [9.17, 6.38, 2.55], [5.19, 8.87, 6.84], [5.28, 6.4, 1.56], [0.47, 8.09, 4.03], [8.29, 1.83, 5.71], [9.33, 6.94, 6.25], [6.99, 0.07, 0.24], [8.64, 1.49, 2.88], [2.54, 1.78, 8.88], [0.54, 4.56, 6.7], [3.02, 3.38, 7.0], [7.84, 9.33, 4.26], [7.64, 5.43, 6.98], [8.79, 4.68, 0.68]], "Fe": [[4.61, 1.61, 7.26], [5.16, 8.09, 9.45], [5.35, 6.39, 7.21], [6.97, 4.89, 2.22], [0.16, 3.24, 4.41], [3.37, 2.11, 4.92], [1.08, 5.66, 4.39], [1.37, 5.3, 1.08], [2.87, 3.11, 1.24], [0.56, 7.72, 0.78], [8.53, 8.79, 1.9], [8.31, 5.31, 4.63], [4.8, 4.03, 2.92], [8.45, 1.99, 0.26], [6.78, 7.07, 3.21], [7.23, 3.19, 4.03], [1.98, 9.01, 2.33], [4.58, 1.01, 0.37], [2.97, 5.58, 2.88], [5.93, 9.08, 2.08], [3.06, 5.62, 6.15], [4.14, 0.63, 3.14], [3.33, 7.44, 7.97], [5.22, 3.75, 5.42], [0.77, 3.32, 8.96], [6.19, 2.26, 8.97], [9.47, 9.49, 6.34], [7.44, 7.95, 7.98], [0.74, 0.93, 0.98], [6.2, 2.2, 1.83], [2.88, 4.9, 8.8], [2.38, 9.17, 9.51], [6.82, 5.79, 9.33], [0.83, 8.15, 8.0], [1.86, 7.77, 5.95], [8.14, 3.41, 7.99], [9.09, 9.5, 9.13], [9.48, 5.94, 8.62]]}}, "density": {"method": "The volume that VASP's r²SCAN gave after the learned potential's quench.", "known_error": "Against 31 measured amorphous metals it was 3% high on average, and its root-mean-square error in a change was 9%.", "g_per_cm3": 7.44}}